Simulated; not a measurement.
{"formula": "Bi2Ga4O9", "space_group": "Pbam", "property": "spin–orbit splittings at the band edges", "method": {"name": "r²SCAN with spin–orbit coupling", "program": "dft", "known_error": "In our tests on 11 semiconductors with no atom heavier than tellurium, r²SCAN's split-off energies were typically 5% under the measured ones (in Carrier and Wei, arXiv:cond-mat/0403409), while its gaps are usually too narrow, and its spin splittings have had only one test against measurement (Sakano et al., arXiv:1205.3005)."}, "notes": ["The bands, and so the gap, were made self-consistent with spin–orbit coupling, with no atom moved.", "The crystal has an inversion, which with time reversal keeps every level twofold, so no band's spins are split.", "Coordinates of k are in the reciprocal axes of the conventional cell.", "The remaining notes are on the crystal's structure and ground state.", "With spin–orbit coupling a gap in r²SCAN is usually too narrow, so it needn't be nearer the real one than the gap without."], "caution": "The crystal's structure or ground state is in some doubt; see the notes after the results.", "structure": {"cell": {"a": 7.965, "b": 8.311, "c": 5.906}, "sites": [["Bi", "4g", 0.1748, 0.3297, 0], ["Ga", "4e", 0, 0, 0.2582], ["Ga", "4h", 0.1492, 0.6632, 0.5], ["O", "2d", 0, 0.5, 0.5], ["O", "4g", 0.1473, 0.0685, 0], ["O", "4h", 0.1321, 0.0927, 0.5], ["O", "8i", 0.1301, 0.7929, 0.2433]], "relaxed_in": "r²SCAN", "starting_structure": "a calculated one from the Materials Project"}, "values": {"r²SCAN_gap_without_the_coupling_eV": 3.43, "r²SCAN_gap_with_the_coupling_eV": 3.27, "valence_top_at": "near k = (0, 0.25, 0)", "conduction_bottom_at": "zone-boundary point k = (0, 0, 0.5)", "valence_spin_splitting_meV": 0, "valence_spin_splitting_coefficient_α_eV_Å": 0, "conduction_spin_splitting_meV": 0, "conduction_spin_splitting_coefficient_α_eV_Å": 0}, "measured": ["Measured: band gap 2.75 eV (powder)."], "ground_state": {"method": "r²SCAN", "program": "dft", "energy_above_hull_meV_per_atom": 0, "magnetic_order": "none"}, "notes_on_the_results": {"notes": ["Without the coupling, neither edge is a threefold level that lies clear of the other bands, so no split-off energy is given.", "The remaining notes are on the crystal's structure and ground state.", "The crystal's relaxation began in space group Pnma with 60 atoms in the primitive cell, and ended within 0.03 Å of the higher symmetry of space group Pbam.", "The ground state's band edges weren't searched for again with spin–orbit coupling, so its gap with that may be too wide.", "Without spin–orbit coupling, a wide gap in r²SCAN of an oxide of Bi is typically within about 10% of the measured edge of absorption."]}, "run_times": {"this_property": ["r²SCAN+SOC single point with band energies (30 atoms, 24 k-points, with a search for the band edges over many further k-points): 30 s on 16 vCPUs (AMD EPYC)."]}}